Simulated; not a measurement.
{"formula": "LuTiGe", "space_group": "P4/nmm", "property": "Bader charges", "method": {"name": "r²SCAN, with Bader's analysis of the density", "program": "our DFT code", "known_error": "In our tests on over 100 crystals, our DFT code's and VASP's mean charges of an element differed by 0.01 e in the median, and by about 0.3 e at most, in perchlorates, where our DFT code's match a calculation with all the electrons."}, "notes": ["A Bader charge is not an oxidation state: in a salt it's usually smaller, and in an alloy it also counts how the atoms share the space.", "Our own script averages the atoms' charges, and gives any maximum of the density on a bond between two like atoms of a non-metal or metalloid to those atoms.", "Electrons between the atoms, as in an electride, count as an atom's unless the density has a maximum there.", "The remaining notes are on the crystal's structure and ground state.", "r²SCAN can give a metal moments that are too large, or that the real one lacks, and can choose the wrong order."], "caution": "The crystal's structure or ground state is in some doubt; see the notes after the results.", "values": {"mean_charges_e": {"Lu": 1.47, "Ti": 0.73, "Ge": -2.2}, "mean_basin_volumes_Å3": {"Lu": 16.4, "Ti": 14.2, "Ge": 29.1}}, "structure": {"origin_choice": 2, "cell": {"a": 3.986, "c": 7.513}, "sites": [["Lu", "2c", 0.25, 0.25, 0.3471], ["Ti", "2a", 0.75, 0.25, 0], ["Ge", "2c", 0.25, 0.25, 0.7483]], "relaxed_in": "r²SCAN", "starting_structure": "a calculated one from the Materials Project"}, "ground_state": {"method": "r²SCAN", "program": "our DFT code", "energy_above_hull_meV_per_atom": 0, "magnetic_order": "ferromagnetic"}, "notes_on_the_results": {"notes": ["The remaining notes are on the crystal's structure and ground state.", "Learned potentials relaxed some other structures of this formula and put them higher, and DFT didn't calculate them, so one may still be lower."]}, "run_times": {"this_property": ["Our DFT code, r²SCAN single point with Bader charges (6 atoms, 1,024 k-points, spin-polarised): 1.7 min on 4 vCPUs (AMD EPYC)."]}}